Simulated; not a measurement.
{"formula": "Ba3V2O8", "space_group": "R-3m", "property": "relaxed structure and ground state", "method": {"name": "PBE+D3", "program": "dft", "in_general": "The crystal is relaxed with density functional theory in a plane-wave PAW code, using PBE+D3, with spin. That is PBE, a GGA functional, with the D3(BJ) correction for dispersion forces. DFT starts from a learned potential's guess (PET-MAD or PET-OMat) where that lies near the starting structure, and from the starting structure too where the guess goes far. A few collinear magnetic orders are tried wherever a moment survives, and the relaxation keeps the starting symmetry unless such an order lowers it. All this is at 0 K, for perfectly ordered crystals, without zero-point energy, spin–orbit coupling or a Hubbard U."}, "structure": {"cell": {"a": 5.79, "c": 21.294}, "sites": [["Ba", "3a", 0, 0, 0], ["Ba", "6c", 0, 0, 0.2052], ["V", "6c", 0, 0, 0.407], ["O", "6c", 0, 0, 0.3269], ["O", "18h", 0.1619, 0.8381, 0.5656]], "relaxed_in": "PBE+D3", "starting_structure": "a measured one from the Crystallography Open Database", "before_relaxation": {"space_group": "R-3m", "cell": {"a": 5.773, "c": 21.339}, "sites": [["Ba", "3a", 0, 0, 0], ["Ba", "6c", 0, 0, 0.2051], ["V", "6c", 0, 0, 0.4073], ["O", "6c", 0, 0, 0.3282], ["O", "18h", 0.1616, 0.8384, 0.5655]]}}, "values": {"volume_Å3_per_atom": 15.85, "density_g_per_cm3": 5.17, "formation_energy_eV_per_atom": -2.939, "band_gap_eV": 3.73, "least_direct_gap_eV": 3.89, "magnetic_order": "none"}, "measured": ["Measured at an unlisted temperature: a = 5.773 Å and c = 21.339 Å (Solid State Sciences 10, 370, 2008; COD 9017819). The relaxed volume is 0.4% larger. In the measured cell, the relaxed fractional coordinates put every atom within 0.03 Å of its measured place."], "notes_on_the_results": {"notes": ["Relaxed Ba₃V₂O₈: space group R-3m, 13 atoms in the primitive cell, 15.85 Å³ per atom, 5.17 g/cm³", "Neighbours: Ba1 has 12 O (6 at 2.75 and 6 at 3.35 Å). Ba2 has 10 O (1 at 2.59, 3 at 2.81 and 6 at 2.95 Å). V has 4 O (1 at 1.71 and 3 at 1.72 Å) [VO₄ tetrahedron]. O1 has 1 V at 1.71 Å and 4 Ba (1 at 2.59 and 3 at 3.35 Å). O2 has 1 V at 1.72 Å and 4 Ba (1 at 2.75, 1 at 2.81 and 2 at 2.95 Å). The shortest Ba–V distance is 3.54 Å, Ba–Ba 3.72 Å and V–V 3.96 Å.", "Formation energy: −2.939 eV per atom, from bcc Ba (space group Im-3m), bcc V (space group Im-3m) and O₂ molecules.", "Magnetism: no moments survive from a start with parallel spins.", "Band gap (PBE+D3): 3.73 eV, indirect, from the zone-boundary point k = (0, 0, 1.5) to the zone-boundary point k = (0.5, 0, 0.5). The least direct gap is 3.89 eV, at the zone-boundary point k = (0.5, 0, 0.5). Here k is in the reciprocal axes of the conventional cell."]}, "run_times": {"this_calculation": ["PBE+D3 single point, 2 runs (13 atoms): 6 s (50 k-points, spin-polarised) and 8 s (196 k-points) on 4 vCPUs (AMD EPYC).", "PBE+D3 relaxation (13 atoms, 50 k-points, 7 steps): 10 s on 4 vCPUs (AMD EPYC).", "PBE+D3 single point with band energies, 3 runs (13 atoms, 4×4×4 k-mesh): from 6 s (bands at 18 k-points) to 11 s (bands at 49 k-points) on 4 vCPUs (AMD EPYC), summing to 24 s.", "s-dftd3, D3 dispersion energies at several volumes (13 atoms): 1 s on 4 vCPUs (AMD EPYC).", "Together these used 3.3 vCPU-minutes."]}}